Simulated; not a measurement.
{"formula": "Ga2VI8", "space_group": "C2/m", "property": "refractive index and optical absorption", "method": {"name": "r²SCAN+U+rVV10 by independent particles, moved to HSE06's gap, without excitons, local fields, phonons or spin–orbit coupling", "program": "dft", "known_error": "We have no test on magnets, and in our tests on 54 other crystals with direct gaps over 1.2 eV, it missed the refractive index measured below the gap by 3% on average."}, "notes": ["In a magnet one shift for all transitions is crude, and those within an ion's own shell, which colour many such crystals, are missing. Local fields would lower the index and the absorption most for light polarised perpendicular to its chains. If p, d or f levels of I form a band edge, spin–orbit coupling mixes them, which can brighten a weak or forbidden transition, though not one that parity forbids, and can shrink the spread between polarisations.", "HSE06 can hold up moments and open a false gap in a compound that is really a metal, as many with one d electron or a mixed valence are.", "The onsets share the error of HSE06's gap. In our tests on 44 magnetic insulators of 3d metals, HSE06 missed the measured gap, mostly an edge of absorption, by 0.7 eV on average, and was usually too wide.", "The remaining notes are on the crystal's structure and ground state.", "In our tests on five chlorides and bromides, the gap in r²SCAN with a U was up to 1.5 eV too narrow.", "r²SCAN+U+rVV10 can choose the wrong magnetic order, or give one to a crystal that really has none."], "caution": "The crystal's structure or ground state is in some doubt; see the notes after the results.", "structure": {"cell": {"a": 14.384, "b": 8.64, "c": 6.804, "beta": 92.45}, "sites": [["Ga", "4i", 0.1726, 0, 0.6136], ["V", "2a", 0, 0, 0], ["I", "4i", 0.1728, 0, 0.2354], ["I", "4i", 0.3407, 0, 0.7313], ["I", "8j", 0.0811, 0.2295, 0.7586]], "relaxed_in": "r²SCAN+U+rVV10 (U = 1 eV on V)", "starting_structure": "a calculated one from the Open Quantum Materials Database"}, "values": {"refractive_index_at_long_wavelengths": 2.13, "electronic_permittivity": 4.53, "refractive_index_at_589_nm": 2.23, "refractive_index_at_589_nm_by_polarisation": {"along b": 2.14, "at 27° from a": 2.25, "at 25° from c": 2.3}, "birefringence_at_long_wavelengths": 0.129, "birefringence_at_589_nm": 0.163, "abbe_number": null, "onset_of_direct_absorption_at_1_per_μm_eV": 2.97, "onset_above_band_gap_eV": 0.49, "onset_of_direct_absorption_at_10_per_μm_eV": 3.67, "direct_absorption_at_589_nm_per_μm": 0, "efficiency_of_an_ideal_solar_cell_0.5_μm_thick_by_direct_absorption_percent": 5.1}, "ground_state": {"method": "r²SCAN+U+rVV10", "program": "dft", "energy_above_hull_meV_per_atom": 5, "magnetic_order": "antiferromagnetic"}, "notes_on_the_results": {"notes": ["Every transition is moved up by 0.73 eV, which makes the least direct gap 2.53 eV, as in HSE06. The band gap in HSE06 is 2.48 eV, and without phonons nothing is absorbed between the two.", "The transition across r²SCAN+U+rVV10's least direct gap is forbidden or nearly so: its Kane energy 2|p|²/m is under 0.01 eV. The first transition at that point whose mean Kane energy is 1 eV or more lies 1.78 eV higher.", "Direct absorption that is under 1 per μm, but can still matter in a thick piece, begins at the least direct gap of 2.53 eV.", "Some polarisation reaches 1 per μm at 2.86 eV, and at 3.13 eV all of them do, a spread of 0.27 eV. The first polarisation lies at 19° from c and the last at 29° from a, 78° apart.", "Up to 10 eV, the mean ε₂, smoothed by 0.1 eV, has peaks of 5.8 at 6.6 eV and 6.5 at 8.3 eV.", "The mean index rises by 0.0949 from 656 to 486 nm, for an Abbe number of 13.0, which doesn't count, since the crystal absorbs at or near those wavelengths.", "Sunlight (AM1.5G) offers 6.4 mA/cm² above the band gap of 2.48 eV, of which a film 500 nm thick on a mirror, with no reflection at its front, absorbs 2.6. With only the radiative loss of a perfect absorber with that gap, a film's efficiency would be 5.1%.", "The remaining notes are on the crystal's structure and ground state.", "The crystal's relaxation moved far from the starting structure."]}, "run_times": {"this_property": ["HSE06 single point with band energies (22 atoms, 12 k-points, bands at 6 k-points, spin-polarised): 2.3 min on 32 vCPUs (Intel Xeon).", "r²SCAN+U+rVV10 single point with independent-particle optics (22 atoms, 45 k-points, 326 bands, k·p interpolation between the k-points, spin-polarised): 7.3 min on 16 vCPUs (Intel Xeon).", "r²SCAN+U+rVV10 single point with independent-particle optics (22 atoms, 45 k-points, 1 k-point for the optics, 57 empty bands, spin-polarised): 1.9 min on 16 vCPUs (Intel Xeon).", "Together these used 3.7 vCPU-hours."]}}